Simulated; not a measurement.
{"material": "amorphous Si₅₉B₂₃Al₁₃Zr₅ oxynitride with 58% N", "family": "silicate glasses and oxynitrides", "design": {"base": "Si", "second": "Al", "second_percent": 13, "third": "Zr", "third_percent": 5, "fourth": "B", "fourth_percent": 23, "nitrogen": 58}, "nominal_atomic_percent": {"Al": 5.39, "B": 9.54, "N": 33.94, "O": 24.58, "Si": 24.47, "Zr": 2.07}, "method": "One cell of this glass, which learned potentials quenched from the melt and DFT then relaxed. One cell's values scatter about the glass's. Springs kept the hot anions from pairing. So fast a quench leaves more disorder than a real glass has, and the composition may really crystallise or unmix. VASP then calculated the cells in r²SCAN+rVV10 at one k-point, without spin. A cell counts as relaxed if no force is over 0.15 eV/Å. A learned potential proposes how the ions follow a strain or a field, and directions in which it slides are pinned. That can leave one cell's modulus a fifth too high. The moduli are Voigt's averages, an upper bound. Neighbours are counted within 1.32 times the cation's usual distance to its three nearest anions, and their means are over the cations. The mean bond length averages each kind of bond's median. The formation energy is from the elements' crystals and molecules, whose runs had their own cutoff and k-meshes, with no correction. The electrons' responses are plain r²SCAN's. The spectrum is of independent electrons on a finer mesh, with the empty bands raised by HSE06's shift. Tauc's line is fitted where α is 30,000 to 200,000 per cm, and no gap is given where it ends well below the cells' lowest transitions. The index is at 633 nm, from ε∞ in a finite field, with that spectrum's dispersion.", "check_against_measurements": {"summary": "Against measurements on dense films and bulk glasses of oxides and oxynitrides, this method's mean error, and its root-mean-square error in a change, were: density 1% low and 5% (45 cases); Young's modulus 18% low and 21% (29 cases); index 1% high and 3% (34 cases); dielectric constant κ 3% low and 37% (76 cases); Tauc gap 13% low and 23% (31 cases, and 1 with no value). Over amorphous materials of all sorts, they were 1% high and 2% for 50 bond lengths, and 1% high and 13% for 53 coordination numbers. No formation energy or thermal conductivity was compared.", "properties": {"density": {"bar": "met", "least_change_taken_as_resolved": "12%"}, "Young's modulus": {"bar": "missed, with an error in a change of 21% (23% among films), against a bar of 11% and 64% for predicting no change", "least_change_taken_as_resolved": "26%"}, "refractive index": {"bar": "missed, with an error in a change of 4.1% among films, against a bar of 3.5% and 19% for predicting no change", "least_change_taken_as_resolved": "7%"}, "dielectric constant κ": {"bar": "missed, with an error in a change of 37% (45% among films), against a bar of 15% and 90% for predicting no change", "least_change_taken_as_resolved": "57%"}, "Tauc gap": {"bar": "missed, with an error in a change of 23%, against a bar of 9% and 39% for predicting no change", "least_change_taken_as_resolved": "26%"}, "mean bond length": {"bar": "missed, with an error in a change of 2.7% among films, against a bar of 2% and 22% for predicting no change", "least_change_taken_as_resolved": "4%"}, "mean coordination number": {"bar": "missed, with an error in a change of 13% (15% among films), against a bar of 10% and 69% for predicting no change", "least_change_taken_as_resolved": "17%"}}}, "caution": "Some of these results are doubtful; see the notes after them.", "atoms_in_the_cell": {"Al": 5, "B": 9, "N": 34, "O": 24, "Si": 25, "Zr": 2}, "density_g_per_cm3": 2.927, "youngs_modulus_gpa": 140.702, "mean_coordination": 3.976, "mean_bond_length_angstrom": 1.724, "formation_energy_ev_per_atom": -1.767, "static_dielectric_constant": 8.083, "refractive_index": 1.872, "bulk_modulus_gpa": 80.612, "shear_modulus_gpa": 58.185, "electronic_dielectric_constant": 3.414, "hse06_gap_between_levels_at_gamma_ev": 4.568, "failures": [], "structure_from_the_learned_potential": {"cubic_cell_side_angstrom": 10.471, "positions_angstrom": {"Al": [[3.328, 3.683, 6.262], [4.202, 0.113, 0.228], [9.962, 9.455, 6.248], [0.347, 1.332, 8.369], [5.975, 5.107, 7.439]], "B": [[6.888, 2.965, 0.774], [8.588, 3.241, 5.509], [0.915, 5.179, 7.962], [9.703, 3.79, 8.912], [2.85, 1.24, 4.562], [1.593, 8.96, 9.879], [5.848, 9.143, 1.174], [7.946, 9.617, 4.63], [0.525, 5.932, 2.844]], "N": [[4.697, 7.151, 3.432], [3.301, 1.301, 1.395], [10.281, 10.132, 7.896], [7.324, 0.666, 8.317], [3.597, 10.408, 4.467], [9.125, 8.916, 4.06], [0.12, 2.233, 2.213], [5.508, 9.309, 7.922], [2.136, 5.472, 8.247], [5.996, 10.003, 0.064], [10.068, 4.901, 7.871], [10.453, 6.93, 3.689], [3.308, 5.135, 5.048], [9.417, 2.513, 8.344], [8.324, 10.268, 5.82], [1.978, 6.049, 2.702], [7.468, 6.703, 3.822], [8.364, 4.73, 5.576], [6.504, 9.383, 4.233], [7.593, 5.933, 8.043], [9.731, 4.034, 10.318], [5.795, 6.051, 5.838], [5.588, 3.03, 1.385], [4.173, 1.15, 9.019], [3.196, 9.792, 7.141], [5.863, 1.72, 3.94], [3.492, 6.61, 0.125], [7.51, 2.466, 6.06], [1.473, 1.557, 9.726], [10.074, 5.047, 2.089], [5.568, 0.86, 6.237], [1.091, 9.11, 5.27], [7.887, 3.054, 1.865], [8.13, 8.637, 9.14]], "O": [[3.438, 2.313, 5.122], [7.21, 2.716, 9.961], [1.262, 3.882, 4.169], [6.308, 4.097, 4.02], [9.076, 0.572, 10.19], [5.144, 3.585, 6.57], [1.394, 9.032, 2.512], [4.289, 6.99, 8.133], [4.554, 9.235, 1.699], [3.38, 3.768, 2.548], [3.743, 7.879, 5.805], [8.688, 6.521, 0.115], [2.518, 2.85, 7.615], [0.317, 9.266, 10.357], [2.613, 9.514, 0.125], [1.809, 8.029, 8.924], [9.216, 7.148, 6.1], [3.322, 3.433, 10.277], [6.736, 8.317, 1.804], [0.826, 6.385, 0.061], [5.169, 4.865, 8.959], [9.647, 2.626, 4.878], [6.163, 7.039, 10.021], [1.508, 1.259, 4.203]], "Si": [[0.476, 2.51, 3.854], [6.955, 5.404, 4.785], [3.871, 2.905, 1.26], [9.571, 3.443, 1.556], [6.731, 9.682, 9.059], [2.553, 4.711, 3.572], [8.966, 7.234, 4.381], [9.958, 5.616, 0.479], [4.794, 6.295, 9.568], [9.519, 9.647, 9.331], [8.837, 5.711, 6.929], [2.912, 2.311, 9.134], [4.208, 8.388, 7.41], [4.556, 0.303, 7.635], [7.679, 6.974, 9.41], [7.352, 0.862, 6.658], [2.736, 9.354, 5.559], [5.342, 0.178, 4.53], [5.859, 2.51, 5.528], [8.247, 1.69, 9.274], [0.426, 8.618, 3.755], [6.269, 7.879, 3.305], [2.122, 6.523, 9.559], [4.371, 6.447, 4.98], [6.448, 2.911, 2.857]], "Zr": [[3.132, 7.657, 1.949], [1.385, 0.744, 1.136]]}}, "structure_relaxed_by_dft": {"cubic_cell_side_angstrom": 10.39, "positions_angstrom": {"Al": [[3.146, 3.756, 6.384], [4.185, 0.102, 0.257], [9.865, 9.42, 6.18], [0.53, 1.454, 8.092], [5.908, 5.076, 7.423]], "B": [[6.829, 2.939, 0.742], [8.439, 3.245, 5.486], [0.963, 5.115, 7.797], [9.646, 3.761, 8.811], [2.846, 1.279, 4.629], [1.653, 8.815, 9.725], [5.864, 9.113, 1.174], [7.874, 9.589, 4.55], [0.524, 5.888, 2.815]], "N": [[4.634, 7.1, 3.41], [3.234, 1.268, 1.394], [10.286, 10.134, 7.777], [7.284, 0.689, 8.226], [3.535, 10.352, 4.466], [9.031, 8.88, 3.942], [0.106, 2.159, 2.253], [5.451, 9.225, 7.924], [2.243, 5.262, 8.032], [6.004, 9.99, 0.087], [10.027, 4.93, 7.797], [10.363, 6.875, 3.648], [3.22, 5.115, 5.056], [9.395, 2.516, 8.191], [8.255, 10.262, 5.725], [1.979, 6.027, 2.672], [7.386, 6.647, 3.764], [8.308, 4.737, 5.513], [6.43, 9.311, 4.202], [7.548, 5.919, 7.982], [9.66, 3.956, 10.223], [5.737, 6.002, 5.806], [5.515, 3.012, 1.345], [4.124, 1.167, 8.978], [3.153, 9.693, 7.122], [5.76, 1.707, 3.904], [3.533, 6.5, 0.122], [7.306, 2.533, 5.998], [1.368, 1.46, 9.698], [10.04, 4.983, 2.051], [5.474, 0.841, 6.209], [1.056, 9.024, 5.218], [7.807, 3.027, 1.861], [8.133, 8.614, 9.023]], "O": [[3.498, 2.356, 5.188], [7.204, 2.708, 9.862], [1.19, 3.892, 4.158], [6.185, 4.095, 3.968], [9.032, 0.576, 10.121], [4.966, 3.592, 6.663], [1.368, 8.982, 2.453], [4.365, 6.847, 8.069], [4.556, 9.18, 1.704], [3.335, 3.715, 2.571], [3.684, 7.798, 5.792], [8.747, 6.52, 0.084], [2.181, 2.608, 7.568], [0.375, 9.124, 10.2], [2.665, 9.348, 0.085], [1.891, 7.857, 8.776], [9.124, 7.171, 6.033], [3.188, 3.42, 10.209], [6.735, 8.267, 1.793], [0.933, 6.171, 10.337], [5.27, 4.78, 9.024], [9.509, 2.591, 4.895], [6.203, 7.047, 9.987], [1.481, 1.331, 4.404]], "Si": [[0.422, 2.493, 3.896], [6.879, 5.367, 4.742], [3.8, 2.872, 1.26], [9.497, 3.38, 1.56], [6.723, 9.639, 8.995], [2.512, 4.685, 3.573], [8.871, 7.198, 4.31], [9.946, 5.525, 0.441], [4.881, 6.226, 9.566], [9.525, 9.634, 9.203], [8.774, 5.724, 6.855], [2.792, 2.211, 9.154], [4.171, 8.286, 7.397], [4.502, 0.287, 7.614], [7.702, 6.966, 9.329], [7.264, 0.923, 6.575], [2.682, 9.28, 5.542], [5.28, 0.173, 4.499], [5.582, 2.515, 5.511], [8.25, 1.692, 9.162], [0.397, 8.564, 3.702], [6.204, 7.827, 3.273], [2.24, 6.342, 9.397], [4.315, 6.39, 4.958], [6.358, 2.887, 2.834]], "Zr": [[3.112, 7.609, 1.915], [1.314, 0.666, 1.148]]}}, "notes_on_the_results": {"known_limit": "Over the 6 cells of amorphous Si₅₉B₂₃Al₁₃Zr₅ oxynitride with 58% N, 4 of the 57 B atoms have only two neighbours. The learned potential's fast quench often leaves such atoms, so boron's coordination here, and the properties that depend on it, needn't be a real glass's."}, "run_times": ["melt and quench on the learned potential PET-MAD-S 1.6 (with VASP's single points, to correct its pressure), 6 runs (99 to 101 atoms): 6,514 to 7,002 s each on 4 vCPUs (AMD EPYC).", "r²SCAN+rVV10 relaxation in VASP, 6 runs (99 to 101 atoms): 324 to 497 s each on 16 vCPUs (AMD EPYC, Intel Xeon).", "r²SCAN response to a field in VASP, 4 runs (99 to 101 atoms): 1,039 to 1,261 s each on 16 vCPUs (AMD EPYC).", "r²SCAN+rVV10 force constants in VASP, 4 runs (99 to 101 atoms): 372 to 557 s each on 16 vCPUs (AMD EPYC, Intel Xeon).", "r²SCAN+rVV10 elastic constants in VASP, 6 runs (99 to 101 atoms): 569 to 746 s each on 16 vCPUs (AMD EPYC, Intel Xeon).", "HSE06 levels in VASP, 4 runs (99 to 101 atoms): 122 to 189 s each on 16 vCPUs (AMD EPYC).", "r²SCAN optical spectrum in VASP, 4 runs (99 to 101 atoms): 496 to 558 s each on 16 vCPUs (AMD EPYC)."]}